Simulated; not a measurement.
{"formula": "Na2CeNpCl8", "space_group": "P-1", "property": "Bader charges", "method": {"name": "r²SCAN+U (U = 1 eV on Ce and 1 eV on Np), with Bader's analysis of the density", "program": "our DFT code", "known_error": "In our tests on over 100 crystals, our DFT code's and VASP's mean charges of an element differed by 0.01 e in the median, and by about 0.3 e at most, in perchlorates, where our DFT code's match a calculation with all the electrons."}, "notes": ["A Bader charge is not an oxidation state: in a salt it's usually smaller, and in an alloy it also counts how the atoms share the space.", "Our own script averages the atoms' charges, and gives any maximum of the density on a bond between two like atoms of a non-metal or metalloid to those atoms.", "The values leave out spin–orbit coupling.", "The remaining notes are on the crystal's structure and ground state.", "The ground state's moments on neptunium are the spins alone, without the orbital moments that spin–orbit coupling brings. The real moments on neptunium, and their order, may be quite different, or they may vanish.", "An order of f orbitals can distort a crystal far more here than it really does.", "In our tests on UO₂, CeO₂ and CeF₃, the gap in r²SCAN+U was about 1 to 3 eV too narrow (against the measured gaps in Chen and Kaltsoyannis, J. Phys. Chem. C 126, 11426, 2022; Lukens et al., Chemical Science, 2023; and Itoh et al., Journal of Luminescence, 2009).", "With spin–orbit coupling a gap in r²SCAN+U is usually too narrow, so it needn't be nearer the real one than the gap without.", "r²SCAN+U can choose the wrong magnetic order, or give one to a crystal that really has none."], "caution": "The crystal's structure or ground state is in some doubt; see the notes after the results.", "structure": {"cell": {"a": 6.358, "b": 6.531, "c": 8.589, "alpha": 90.54, "beta": 90.58, "gamma": 91.99}, "sites": [["Na", "2i", 0.4992, 0.4986, 0.7491], ["Ce", "1a", 0, 0, 0], ["Np", "1b", 0, 0, 0.5], ["Cl", "2i", 0.2198, 0.8331, 0.7488], ["Cl", "2i", 0.2247, 0.8389, 0.2521], ["Cl", "2i", 0.2724, 0.328, 0.4958], ["Cl", "2i", 0.2738, 0.3278, 0.9984]], "relaxed_in": "r²SCAN+U (U = 1 eV on Ce and 1 eV on Np)", "starting_structure": "a calculated one from the Alexandria database"}, "values": {"mean_charges_e": {"Na": 0.89, "Ce": 2.11, "Np": 2.13, "Cl": -0.75}, "mean_basin_volumes_Å3": {"Na": 9.6, "Ce": 20.5, "Np": 21.4, "Cl": 36.3}}, "ground_state": {"method": "r²SCAN+U", "program": "our DFT code", "energy_above_hull_meV_per_atom": 61, "magnetic_order": "ferromagnetic", "kind_of_order_is_decided_in_this_method": false}, "notes_on_the_results": {"notes": ["The remaining notes are on the crystal's structure and ground state.", "The magnetic order is undecided, since the lowest states are too close to rank with confidence.", "The magnetic order is in doubt, since the runs that ranked the orders may have filled the orbitals differently."]}, "run_times": {"this_property": ["Our DFT code, r²SCAN+U single point with Bader charges (12 atoms, 108 k-points, spin-polarised): 1.8 min on 16 vCPUs (Intel Xeon)."]}}